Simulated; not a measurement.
{"formula": "K2Y2US6", "space_group": "C2/m", "property": "altermagnetism and spin splitting", "method": {"name": "r²SCAN+rVV10", "program": "dft", "known_error": "Its classing of a given order agreed with a second analysis for all 137 antiferromagnets in our tests, so it is as sure as the calculated order and structure."}, "notes": ["These values belong to the calculated collinear order, which may well not be the real one, and another order would have others.", "The values leave out spin–orbit coupling.", "The remaining notes are on the crystal's structure and ground state.", "A partly filled 5f shell has several states in r²SCAN, and a calculation can end in one that is up to 0.1 eV per atom above the lowest, with another gap and another ranking of the magnetic orders.", "The moments on uranium are the spins alone, without the orbital moment, which opposes the spin and is usually as large or larger. The real moments on uranium, and their order, may be quite different, or they may vanish.", "r²SCAN puts the filled 5f levels of uranium too high and the empty ones too low, so the real gap may be much wider than r²SCAN's.", "With spin–orbit coupling a gap in r²SCAN+rVV10 is usually too narrow, so it needn't be nearer the real one than the gap without.", "r²SCAN+rVV10 can choose the wrong magnetic order, or give one to a crystal that really has none."], "caution": "The crystal's structure or ground state is in some doubt; see the notes after the results.", "values": {"is_altermagnet": false, "largest_spin_moment_within_a_sphere_μB": 1.9}, "structure": {"cell": {"a": 6.938, "b": 12.041, "c": 7.728, "beta": 107.61}, "sites": [["K", "4g", 0, 0.1683, 0], ["Y", "4h", 0, 0.3336, 0.5], ["U", "2c", 0, 0, 0.5], ["S", "4i", 0.2612, 0, 0.3013], ["S", "8j", 0.2308, 0.1663, 0.699]], "relaxed_in": "r²SCAN+rVV10", "starting_structure": "a calculated one from the Alexandria database"}, "ground_state": {"method": "r²SCAN+rVV10", "program": "dft", "energy_above_hull_meV_per_atom": 20, "magnetic_order": "antiferromagnetic", "kind_of_order_is_decided_in_this_method": false}, "notes_on_the_results": {"notes": ["In the calculated order, spins are opposed in 2/3 of the U–U pairs at 6.94 Å and in none at 7.73 Å. The real crystal's pattern can be another.", "It isn't an altermagnet, since a translation takes one spin's atoms to the other's, which makes the two spins' bands the same at every k-point. None of the orders that were searched is one.", "The remaining notes are on the crystal's structure and ground state.", "The magnetic order is undecided, since the lowest states are too close to rank with confidence.", "The gap depends on the order: in r²SCAN+rVV10 and on the same k-points, another state, with a net moment of 2.0 μB per formula unit, has a gap that is 0.12 eV narrower.", "In its magnetic order, a distortion strains the crystal by up to 0.3%, which is averaged out in the structure that is given."]}}